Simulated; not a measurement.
{"reaction": "CrF2 → CrF + F", "what": "Loss of F from chromium difluoride as a radical, in the gas", "about": "Each species is calculated as one uncharged molecule in vacuum, in its lowest form found, whatever its form in a real solid, liquid or vapour. Molecules are chosen to fill series, and some have never been made.", "series": ["Loss of F from MF2 as a radical, in the gas", "Loss of X from CrX2 as a radical, in the gas", "Loss of F from CrFₙ as a radical, in the gas"], "method": {"program": "The DFT code, in Gaussian basis sets, with all electrons and scalar relativity (X2C).", "structures": "Shapes, conformers and spins were searched with the learned potential OrbMol-v2. The lowest few of each spin were then relaxed in PBE0-D3(BJ), which also gave the harmonic vibrations. That used x2c-TZVPPall on C and H, and the energies' basis on other atoms.", "energies": "Single points on those structures, each with a search for lower electronic states, in x2c-TZVPPall (quadruple zeta from K on) with added diffuse functions, and with no counterpoise correction. Open shells are unrestricted, and so is a singlet where that lowers it. Each species has the spin that is lowest in ωB97M-V, which is the main method. ωB97M(2) is a double hybrid. Its second-order term can fail badly for a partly filled d shell, above all in the first row.", "CCSD(T)": "On restricted Hartree–Fock orbitals, in x2c-TZVPPall, plus MP2's change on going to x2c-QZVPPall with added diffuse functions. Hf to Hg instead have cc-pwCVTZ-PP and cc-pwCVQZ-PP, with core potentials. The valence is correlated, with any shells just under it, and the rest is frozen. It isn't extrapolated to a complete basis.", "thermal_terms": "An ideal gas at 1 bar, of rigid rotors with PBE0-D3(BJ)'s unscaled harmonic vibrations. The entropy of modes under about 100 cm⁻¹ is damped by Grimme's formula. Only one conformer counts, so entropies and free energies of floppy molecules are rough. All the methods share these terms, and the spin–orbit shift.", "charges_and_bond_orders": "Intrinsic charges and spin populations come from the DFT code's own form of intrinsic atomic orbitals, and bond orders are Wiberg–Mayer indices in similar orbitals.", "spin_orbit_coupling": "Only degenerate radicals' first-order lowering is counted, from their PBE0 orbitals, or for a free atom from the DFT code's built-in PBE atom."}, "check_against_measurements": "On 30 measured transition metals' bond enthalpies (nearly all to F, Cl or methyl, and none of them to Zr or Hf), ωB97M-V is off by a mean of 18 kJ/mol (4.8%), and passes the marks that were set beforehand. Its changes between like molecules are 23% off, and 47 of the 49 clear ones have the right sign. The other methods' mean errors are PBE0-D3(BJ) 3.7%, r²SCAN-D4 6.2%, ωB97M(2) 5.3%, CCSD(T) 3.8% on 25. CCSD(T)'s leaves out 1 case with a free Cu atom or opposed spins, withheld by a rule made after this check showed that such values can be far off.", "check_of_the_search": "Of 139 random reactions that were searched again, with 2.5 times the effort and other random starts, 0 of 263 species and 2 of 32 saddles came out over 4 kJ/mol lower. The largest fall in a barrier was 41 kJ/mol (13%). The reaction enthalpies moved by a mean of 0.1 kJ/mol (0.04%). That leaves out 1 whose repeat hadn't ended.", "doubts": ["Some of these results are doubtful; see the notes after them."], "products_less_reactants": {"enthalpy_at_298_K_kJ_per_mol": {"ωB97M-V": 497.2, "PBE0-D3(BJ)": 482.7, "r²SCAN-D4": 496.3, "ωB97M(2)": 505.5, "CCSD(T)": 509.9}, "agreement": "The 5 values agree on its sign. They span 27 kJ/mol, or 5% of ωB97M-V's.", "its_parts_kJ_per_mol": {"ωB97M-V electronic energy": 500.7, "spin–orbit shift": -1.7, "PBE0-D3(BJ) zero-point energy": -5.0, "heating to 298 K": 3.2}, "PBE0-D3(BJ)_entropy_at_298_K_J_per_mol_K": 114, "ωB97M-V_Gibbs_energy_at_1_bar_kJ_per_mol": {"298 K": 463, "500 K": 440, "700 K": 416}, "D3(BJ)_dispersion's_part_of_PBE0's_value_kJ_per_mol": 1.2}, "the_broken_bond_in_PBE0-D3(BJ)": {"ligand": "F", "distances_Å": {"Cr–F": 1.765}, "bond_order": 0.67, "relaxed_force_constant_N_per_m": 386, "ligand's_intrinsic_charge_e": -0.62, "ligand's_Bader_charge_e": -0.71, "electronic_energy_to_part_the_unrelaxed_fragments_kJ_per_mol": 486, "their_relaxation_afterwards_kJ_per_mol": {"the rest": 0, "the ligand": 0}}, "ceilings_on_the_rate": {"method": "A rough ceiling, as no path was searched: the equilibrium constant, times the rate at which the two products would rejoin if every collision of hard spheres 5 Å across did so, and at most kT/h. A barrier to rejoining, a change of spin or the need to line up makes the real rate lower, perhaps by powers of ten. It's the forward rate alone, in the high-pressure limit, so a small molecule at a reactor's pressure can be far slower, and a surface far faster. The rates aren't checked against measurements, and an error of 10 kJ/mol changes one 8-fold at 300 °C. The methods share their entropies, whose error can be tenfold too, and isn't in the spread.", "200 °C": {"log10_of_the_rate_per_s": {"ωB97M-V": -38.9, "PBE0-D3(BJ)": -37.3, "r²SCAN-D4": -38.8, "ωB97M(2)": -39.8, "CCSD(T)": -40.3}, "spread_across_methods_in_powers_of_ten": 3.0, "in_ωB97M-V": {"set_by": "the products' parting", "ΔH_kJ_per_mol": 498, "log10_of_the_prefactor_of_exp(−ΔH/RT)_per_s": 16.1}}, "300 °C": {"log10_of_the_rate_per_s": {"ωB97M-V": -29.3, "PBE0-D3(BJ)": -28.0, "r²SCAN-D4": -29.3, "ωB97M(2)": -30.1, "CCSD(T)": -30.5}, "spread_across_methods_in_powers_of_ten": 2.5, "in_ωB97M-V": {"set_by": "the products' parting", "ΔH_kJ_per_mol": 498, "log10_of_the_prefactor_of_exp(−ΔH/RT)_per_s": 16.1}}, "400 °C": {"log10_of_the_rate_per_s": {"ωB97M-V": -22.6, "PBE0-D3(BJ)": -21.5, "r²SCAN-D4": -22.5, "ωB97M(2)": -23.3, "CCSD(T)": -23.6}, "spread_across_methods_in_powers_of_ten": 2.1, "in_ωB97M-V": {"set_by": "the products' parting", "ΔH_kJ_per_mol": 499, "log10_of_the_prefactor_of_exp(−ΔH/RT)_per_s": 16.1}}}, "species": [{"species": "CrF2", "name": "chromium difluoride", "formula": "CrF2", "spin": "quintet", "⟨S²⟩_in_ωB97M-V": 6.012, "spins_tried": ["singlet", "triplet", "quintet"], "starts_relaxed": {"by the learned potential": 22, "by DFT, until clearly higher": 10}, "in_PBE0-D3(BJ)": {"bonds_to_the_centre": [{"ligand": "F", "count": 2, "distances_Å": {"Cr–F": 1.765}, "bond_order": 0.67, "relaxed_force_constant_N_per_m": 386, "ligand's_intrinsic_charge_e": -0.62}], "angles_degrees": {"F–Cr–F": [138]}, "centre's_charge_e": {"intrinsic": 1.25, "Bader": 1.42}, "centre's_intrinsic_spin_population": 3.98, "dipole_moment_D": 2.72, "highest_filled_level_eV": -7.4, "orbital_gap_eV": 4.44, "zero_point_energy_kJ_per_mol": 8.9, "entropy_at_298_K_J_per_mol_K": 284, "strongest_harmonic_infrared_bands_[cm⁻¹,km/mol]": [[122, 28], [630, 58], [741, 237]], "atoms_Å": "Cr 0.000 0.000 0.000; F -0.973 0.320 1.437; F 0.557 -1.405 -0.912"}}, {"species": "CrF", "name": "chromium monofluoride", "formula": "CrF", "spin": "sextet", "⟨S²⟩_in_ωB97M-V": 8.758, "spins_tried": ["doublet", "quartet", "sextet"], "starts_relaxed": {"by the learned potential": 22, "by DFT, until clearly higher": 3}, "in_PBE0-D3(BJ)": {"bonds_to_the_centre": [{"ligand": "F", "count": 1, "distances_Å": {"Cr–F": 1.78}, "bond_order": 0.65, "relaxed_force_constant_N_per_m": 357, "ligand's_intrinsic_charge_e": -0.66}], "centre's_charge_e": {"intrinsic": 0.66, "Bader": 0.74}, "centre's_intrinsic_spin_population": 4.98, "dipole_moment_D": 4.02, "highest_filled_level_eV": -5.83, "orbital_gap_eV": 3.58, "zero_point_energy_kJ_per_mol": 3.9, "entropy_at_298_K_J_per_mol_K": 239, "strongest_harmonic_infrared_bands_[cm⁻¹,km/mol]": [[660, 163]], "atoms_Å": "Cr 0.000 0.000 0.000; F -1.774 0.077 -0.133"}}, {"species": "F", "name": "fluorine atom", "formula": "F", "smiles": "[F]", "spin": "doublet", "⟨S²⟩_in_ωB97M-V": 0.752}], "notes_on_the_results": {"doubts": ["CCSD(T) is unsure for CrF, whose T1 diagnostic is 0.062."]}, "run_times": ["search over shapes, conformers and spins, with the learned potential OrbMol-v2, 2 runs (2 to 3 atoms): 12 to 15 s each on 4 vCPUs (AMD EPYC).", "PBE0-D3(BJ) relaxations and vibrations, in the DFT code, 3 runs (1 to 3 atoms): 4 to 806 s each on 4 vCPUs (AMD EPYC).", "single points in four functionals, with PBE0's charges and bond orders, in the DFT code, 3 runs (1 to 3 atoms): 3 to 65 s each on 4 vCPUs (AMD EPYC).", "CCSD(T) in a triple-zeta basis, and MP2 in a quadruple-zeta one, in the DFT code, 3 runs (1 to 3 atoms): 4 to 62 s each on 4 vCPUs (AMD EPYC).", "PBE0-D3(BJ) single points of the two unrelaxed fragments, in the DFT code (2 atoms): 8 s on 4 vCPUs (AMD EPYC)."]}